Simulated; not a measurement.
{"formula": "Ba3LaV3O12", "space_group": "Cm", "property": "Bader charges", "method": {"name": "r²SCAN, with Bader's analysis of the density", "program": "our DFT code", "known_error": "In our tests on over 100 crystals, our DFT code's and VASP's mean charges of an element differed by 0.01 e in the median, and by about 0.3 e at most, in perchlorates, where our DFT code's match a calculation with all the electrons."}, "notes": ["Sites are numbered by element in the order of the structure's list, and are given only where an element's atoms differ by 0.05 e or more.", "A Bader charge is not an oxidation state: in a salt it's usually smaller, and in an alloy it also counts how the atoms share the space.", "Our own script averages the atoms' charges, and gives any maximum of the density on a bond between two like atoms of a non-metal or metalloid to those atoms.", "The remaining notes are on the crystal's structure and ground state.", "In our tests on thirteen oxides of pentavalent V, the gap in r²SCAN was from 13% narrower than the measured one to 30% wider, and more often wider."], "structure": {"cell": {"a": 21.963, "b": 5.66, "c": 9.523, "beta": 93.64}, "sites": [["Ba", "2a", 0, 0, 0], ["Ba", "2a", 0.0573, 0, 0.6491], ["Ba", "2a", 0.1938, 0, 0.004], ["Ba", "2a", 0.3953, 0, 0.985], ["Ba", "2a", 0.539, 0, 0.3088], ["Ba", "2a", 0.8643, 0, 0.6476], ["La", "2a", 0.3187, 0, 0.3281], ["La", "2a", 0.6802, 0, 0.6362], ["V", "2a", 0.1414, 0, 0.3542], ["V", "2a", 0.2597, 0, 0.6536], ["V", "2a", 0.4605, 0, 0.6546], ["V", "2a", 0.5935, 0, 0.9654], ["V", "2a", 0.8002, 0, 0.0057], ["V", "2a", 0.9224, 0, 0.3119], ["O", "2a", 0.0875, 0, 0.2183], ["O", "2a", 0.189, 0, 0.7146], ["O", "2a", 0.2122, 0, 0.2906], ["O", "2a", 0.3138, 0, 0.785], ["O", "2a", 0.3987, 0, 0.529], ["O", "2a", 0.5212, 0, 0.0284], ["O", "2a", 0.5305, 0, 0.5881], ["O", "2a", 0.6436, 0, 0.1045], ["O", "2a", 0.7452, 0, 0.8655], ["O", "2a", 0.8495, 0, 0.3638], ["O", "2a", 0.8705, 0, 0.9397], ["O", "2a", 0.9701, 0, 0.4585], ["O", "4b", 0.1032, 0.2531, 0.8655], ["O", "4b", 0.129, 0.2411, 0.4594], ["O", "4b", 0.2648, 0.2487, 0.5512], ["O", "4b", 0.2972, 0.2461, 0.104], ["O", "4b", 0.436, 0.2546, 0.2129], ["O", "4b", 0.4569, 0.2408, 0.7615]], "relaxed_in": "r²SCAN", "starting_structure": "a calculated one from the Materials Project"}, "values": {"mean_charges_e": {"Ba": 1.63, "La": 2.27, "V": 2.22, "O": -1.15}, "charges_of_unlike_sites_e": {"O1": -1.13, "O2": -1.13, "O3": -1.12, "O4": -1.11, "O5": -1.2, "O6": -1.21, "O7": -1.14, "O8": -1.06, "O9": -1.18, "O10": -1.14, "O11": -1.14, "O12": -1.14, "O13": -1.19, "O14": -1.16, "O15": -1.16, "O16": -1.15, "O17": -1.18, "O18": -1.15}, "mean_basin_volumes_Å3": {"Ba": 22.6, "La": 19.7, "V": 7.4, "O": 15.3}}, "ground_state": {"method": "r²SCAN", "program": "our DFT code", "energy_above_hull_meV_per_atom": 49, "magnetic_order": "none"}, "run_times": {"this_property": ["Our DFT code, r²SCAN single point with Bader charges (38 atoms, 80 k-points): 45 s on 16 vCPUs (AMD EPYC)."]}}